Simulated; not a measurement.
{"formula": "AgRhF6", "space_group": "Fm-3m", "property": "electric field gradients and quadrupole couplings", "method": {"name": "r²SCAN", "program": "dft", "known_error": "In our tests on 74 crystals, none a known magnet or with a U, 83 quadrupole couplings lay typically 10% from the measured ones, but small ones can be far off, and in four salts with nearly degenerate d orbitals Fe's Mössbauer splittings were mostly 1.6 to 3 times too large."}, "notes": ["The gradients are for atoms at rest. Vzz is the tensor's principal value of largest size.", "The gradients are those of the magnetic state, whose order, uneven filling of the orbitals or slight distortion can give a site a gradient or an asymmetry that the structure's symmetry forbids. Where it makes a site's atoms differ, the largest is given.", "The remaining notes are on the crystal's structure and ground state.", "r²SCAN can choose the wrong magnetic order, or give one to a crystal that really has none."], "caution": "The crystal's structure or ground state is in some doubt; see the notes after the results.", "structure": {"cell": {"a": 8.369}, "sites": [["Ag", "4a", 0, 0, 0], ["Rh", "4b", 0.5, 0.5, 0.5], ["F", "24e", 0.2746, 0, 0]], "relaxed_in": "r²SCAN", "starting_structure": "a calculated one from the Open Quantum Materials Database"}, "values": {"sites": {"Ag": {"Vzz_1e21_V_per_m2": -1.52, "asymmetry": 0.0}, "Rh": {"Vzz_1e21_V_per_m2": -22.9, "asymmetry": 0.0}, "F": {"Vzz_1e21_V_per_m2": 19.3, "asymmetry": 0.29, "Vzz_axis": "along ⟨100⟩ (towards a neighbouring Rh)"}}}, "ground_state": {"method": "r²SCAN", "program": "dft", "energy_above_hull_meV_per_atom": 63, "magnetic_order": "ferromagnetic", "kind_of_order_is_decided_in_this_method": false}, "notes_on_the_results": {"notes": ["By Löwdin's projections, F's p orbital along the axis of Vzz holds 1.67 electrons, and the two across it 1.93 each on average. These counts move charge from anions to cations, so they compare only between sites with like neighbours, and to about 0.03 electron. In our tests such counts followed large changes of a gradient, but not always those of about 10%.", "The remaining notes are on the crystal's structure and ground state.", "The crystal lies 63 meV per atom above another structure of this formula, one from Alexandria in space group R-3.", "The magnetic order is undecided, since the lowest states are too close to rank with confidence.", "A distortion to a lower symmetry strains the crystal by up to 1.5%, which is averaged out in the structure that is given.", "Without a U, the gap in r²SCAN of a compound with moments on an open d shell can be several times too narrow.", "The ground state leaves out spin–orbit coupling, which is strong on Rh, and can change or remove the moments, and with them the order and any gap."]}, "run_times": {"this_property": ["r²SCAN single point with electric field gradients (8 atoms, 7×7×7 k-mesh, spin-polarised): 45 s on 4 vCPUs (Intel Xeon).", "r²SCAN single point (8 atoms, 7×7×7 k-mesh, spin-polarised): 57 s on 4 vCPUs (Intel Xeon).", "Together these used 6.8 vCPU-minutes."]}}